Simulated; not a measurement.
{"formula": "Li2Te", "space_group": "Fm-3m", "property": "relaxed structure and ground state", "method": {"name": "LDA", "program": "dft", "in_general": "The crystal is relaxed with density functional theory in a plane-wave PAW code, using LDA, the local density approximation, with spin. DFT starts from a learned potential's guess (PET-MAD or PET-OMat) where that lies near the starting structure, and from the starting structure too where the guess goes far. A few collinear magnetic orders are tried wherever a moment survives, and the relaxation keeps the starting symmetry unless such an order lowers it. All this is at 0 K, for perfectly ordered crystals, without zero-point energy, spin–orbit coupling, a Hubbard U or long-range dispersion forces.", "caveats": ["Spin–orbit coupling, which is left out, may narrow this gap. In our tests on 257 tellurides, pooled over methods from PBE and r²SCAN to hybrids and G₀W₀, it took 0.2 eV off the gap in the median, and up to 0.6.", "Its PAW files were made for PBE, and in tests two programs' LDA formation energies typically differed by 0.01 eV per atom, and by 0.02 in oxides."]}, "values": {"volume_Å3_per_atom": 21.28, "density_g_per_cm3": 3.68, "formation_energy_eV_per_atom": -1.071, "band_gap_eV": 2.28, "least_direct_gap_eV": 3.29, "magnetic_order": "none"}, "structure": {"cell": {"a": 6.344}, "sites": [["Li", "8c", 0.25, 0.25, 0.25], ["Te", "4a", 0, 0, 0]], "relaxed_in": "LDA", "starting_structure": "a measured one from the Crystallography Open Database", "before_relaxation": {"space_group": "Fm-3m", "cell": {"a": 6.504}, "sites": [["Li", "8c", 0.25, 0.25, 0.25], ["Te", "4a", 0, 0, 0]]}}, "measured": ["Measured at an unlisted temperature: a = 6.504 Å (Zintl et al., Zeitschrift für Elektrochemie und angewandte physikalische Chemie 40, 588, 1934; COD 1010875). Cells that old were often given in kX units, and so may be 0.2% too short. The relaxed volume is 7.2% smaller."], "notes_on_the_results": {"notes": ["Relaxed Li₂Te: space group Fm-3m, 3 atoms in the primitive cell, 21.28 Å³ per atom, 3.68 g/cm³", "Neighbours: Li has 4 Te at 2.75 Å [LiTe₄ tetrahedron]. Te has 8 Li at 2.75 Å [TeLi₈ cube]. The shortest Li–Li distance is 3.17 Å.", "Formation energy: −1.071 eV per atom, from bcc Li (space group Im-3m) and trigonal Te (space group P3_121).", "Magnetism: no moments survive from a start with parallel spins.", "Band gap (LDA): 2.28 eV, indirect, from Γ to X. The least direct gap is 3.29 eV, at Γ. Spin–orbit coupling, which is left out, may narrow this gap. In our tests on 257 tellurides, pooled over methods from PBE and r²SCAN to hybrids and G₀W₀, it took 0.2 eV off the gap in the median, and up to 0.6."]}, "run_times": {"this_calculation": ["LDA single point, 2 runs (3 atoms): 3 s (9×9×9 k-mesh) and 4 s (5×5×5 k-mesh, spin-polarised) on 4 vCPUs (AMD EPYC).", "LDA relaxation (3 atoms, 5×5×5 k-mesh, 5 steps): 5 s on 4 vCPUs (AMD EPYC).", "LDA single point with band energies, 3 runs (3 atoms, 5×5×5 k-mesh): from 3 s (bands at 6 k-points) to 4 s (bands at 11 k-points) on 4 vCPUs, summing to 11 s.", "Together these used 92 vCPU-seconds."]}}